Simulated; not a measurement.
{"formula": "La2NiCu3As4", "space_group": "P-4m2", "property": "orbital make-up of the electronic states", "method": {"name": "r²SCAN, with Löwdin's projections of the states", "program": "our DFT code", "known_error": "In our tests on 61 crystals, our DFT code and VASP agreed within 0.05 eV on a centre and 1 point on a share nine times in ten, but another choice of orbitals often changes a share by 10 to 60% of itself, and typically moves a centre by 0.1 eV, or by 0.3 for an early metal's d and 0.7 for a metal's p."}, "notes": ["Our DFT code projects the states on free atoms' orbitals, made orthogonal by Löwdin's method, and our own script averages over energy, so counts and shares are approximate.", "A shell's centre is the mean energy of the middle 80% of its filled states, over all its element's atoms, and its marks are the means around their 10% and 90% points. Its count includes its share of the bonds, so a formally empty shell has one too.", "Energies are from the Fermi level, and states are counted down to −12 eV, or −17 for La 5d, As 4s and As 4p. A shell may have gaps between its marks, so its centre is a mean and needn't be a level. Weight in a distant band can pull a mark far out, and the centre too.", "Densities of states are of both spins, and are converged to about 5%, except beside narrow peaks and in dips. Those at the Fermi level are averaged over about 0.1 eV, so beside a steep edge they take in its tail.", "The rest of the states lies in shells that aren't named, such as most elements' outer s, or in no orbital, as between the atoms. Most metals' empty p shells aren't projected on, so their neighbours' counts and shares take in part of that weight.", "The d shell of La is wide enough to take in part of the neighbours' states, so its weight in the filled states and at the Fermi level can be too high.", "The f shell of La is empty in the free atom, so its count is mixed in from other states, and its weight in the filled states and at the Fermi level depends much on the projection."], "structure": {"cell": {"a": 4.329, "c": 9.621}, "sites": [["La", "2g", 0, 0.5, 0.2418], ["Ni", "1a", 0, 0, 0], ["Cu", "1b", 0.5, 0.5, 0], ["Cu", "2g", 0, 0.5, 0.6236], ["As", "1c", 0.5, 0.5, 0.5], ["As", "1d", 0, 0, 0.5], ["As", "2g", 0, 0.5, 0.8741]], "relaxed_in": "r²SCAN", "starting_structure": "a calculated one from the Alexandria database"}, "values": {"filled_shells": {"La 5d": {"electrons_per_atom": 2.2, "centre_eV": null, "lower_mark_eV": null, "upper_mark_eV": -0.6}, "La 4f": {"electrons_per_atom": 0.2, "centre_eV": -1.89, "lower_mark_eV": -5.2, "upper_mark_eV": -0.2}, "Ni 3d": {"electrons_per_atom": 8.9, "centre_eV": -1.54, "lower_mark_eV": -3.2, "upper_mark_eV": -0.6}, "Cu 3d": {"electrons_per_atom": 9.7, "centre_eV": -3.67, "lower_mark_eV": -4.8, "upper_mark_eV": -2.4}, "As 4s": {"electrons_per_atom": 1.6, "centre_eV": -11.56, "lower_mark_eV": -12.9, "upper_mark_eV": -5.9}, "As 4p": {"electrons_per_atom": 3.8, "centre_eV": -3.92, "lower_mark_eV": -6.2, "upper_mark_eV": -1.1}}, "states_at_the_fermi_level_per_eV_per_atom": 0.28, "mean_states_per_eV_per_atom_in_ranges_from_the_fermi_level": {"−1.5 to 0 eV": 0.65, "−0.3 to 0 eV": 0.38, "0 to 0.3 eV": 0.23, "0 to 1.5 eV": 0.34}, "shares_at_the_fermi_level_percent": {"As 4p": 41, "Ni 3d": 19, "La 5d": 13, "Cu 3d": 11, "La 4f": 6, "As 4s": 4, "the rest": 6}, "states_at_the_fermi_level_per_eV_per_atom_of_its_element": {"La 5d": 0.19, "La 4f": 0.089, "Ni 3d": 0.52, "Cu 3d": 0.1, "As 4s": 0.025, "As 4p": 0.28}}, "ground_state": {"method": "r²SCAN", "program": "our DFT code", "energy_above_hull_meV_per_atom": 63, "magnetic_order": "none"}, "notes_on_the_results": {"notes": ["Part of La 5d lies far down, among the s bands, which pull its lower mark down to −9.6 eV, and can pull its centre too, which comes out at −3.32 eV, so neither is given as a value.", "Within 1.5 eV of the Fermi level the density of states, per eV and atom and averaged over about 0.1 eV, is highest (0.99) at −1.15 eV. Within 1.5 eV of the Fermi level it is lowest (0.15) at +0.45 eV."]}, "run_times": {"this_property": ["Our DFT code, r²SCAN single point with density of states (10 atoms, 256 k-points, 1,575-point k-mesh for the density of states): 38 s on 16 vCPUs (AMD EPYC)."]}}